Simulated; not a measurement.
{"material": "amorphous SiO₂/largely crystalline HfO₂ with an oxide layer of 50% Gd and 50% Ti", "family": "dipole layers between amorphous silica and largely crystalline hafnia", "design": {"dopant": "Gd", "codopant": "Ti", "share": 50}, "added_cations_1e14_per_cm2": {"Gd": 3.63, "Ti": 3.63}, "method": "Learned potentials made this structure. NEP89 quenched the two films, and PET-MAD relaxed them, and then, with every mass set to 25 u, melted the middle of the stack at 5000 K, held it at 3200 K for 4.5 ps, cooled it to 1400 K in 9 ps and then to 100 K, and relaxed it. r²SCAN in VASP at 420 eV (PAW, Γ point, dipole correction) then relaxed it for up to 12 steps, towards 0.12 eV/Å. Atoms tagged 0 stayed where the potentials put them, and those tagged 2 moved as one body. A threshold shift is the vacuum step of a blank, which is the same stack with a layer of HfO₂, less this stack's. The learned potential is poor for open 4f shells, so it melted Y in place of Gd, and only the DFT relaxation tells the two apart. There Gd is trivalent, with its 4f electrons held in the core, so their levels are left out of the gap. Our DFT code has no PAW file of Eu, Gd or Yb with 4f in the core, so VASP calculated these cells. The undoped ones are our DFT code's.", "check_against_measurements": "This method missed its check: for six elements, differences between mean shifts were 0.32 V off, where 0.25 was allowed and predicting no change gives 0.44. That supports a large change's direction, and not its size. The other quantities are unchecked. Measured with Gd alone, in other stacks: about −0.35 V from a cap of unknown dose, though +0.11 V without the gate's silicon overlayer (Caraveo-Frescas et al., Applied Physics Letters, 2012). Measured with Ti alone, in other stacks: about +0.25 V for 1 nm of its oxide (Maeng et al., Applied Physics Letters 96, 082905, 2010).", "limits": "There is no silicon channel, gate metal or fixed charge, and the layer was put at the interface by hand. The potentials have no explicit long-range electrostatics. PET-MAD's energies favour large dipoles more than r²SCAN's do, so it probably exaggerates differences between layers. The slab's free faces can set its gap. The melt's height is fixed by an assumed volume for each oxide, which the added thickness mostly repeats.", "note": "This is one small glass. Its step scatters from glass to glass by 0.6 to 1.2 V, depending on the layer, so only the mean of many is a prediction. A state's shares are of its weight inside VASP's PAW spheres, and another division would give other shares.", "zero_of_the_shifts": "The blank only adds HfO₂ to HfO₂, which should shift nothing, yet its vacuum step lies 0.26 ± 0.05 V from that of the stack with no layer, for an unknown cause. So the zero of these shifts is unsure by about that much, and those from the blank were mostly more negative than the measured ones.", "threshold_shift_of_all_cells_V": {"mean": -0.309, "standard_error": 0.072, "cells": 126, "mean_from_the_stack_with_no_layer": -0.04}, "r2SCAN": {"vacuum_step_hafnia_less_silica_eV": -1.163, "slab_gap_eV": 3.153, "highest_filled_state_shares": {"Si": 0.0, "O": 0.94, "Hf": 0.04, "Gd": 0.02, "Ti": 0.0}, "lowest_empty_state_shares": {"Si": 0.01, "O": 0.11, "Hf": 0.0, "Gd": 0.0, "Ti": 0.88}, "threshold_shift_V": -0.615, "largest_force_left_eV_per_angstrom": 0.115, "dopants": {"Gd": {"effective_coordination_number": 6.3, "oxygen_bond_angstrom": 2.337, "share_of_its_oxygens_on_Si": 0.33, "share_of_its_oxygens_on_Hf": 0.62}, "Ti": {"effective_coordination_number": 4.37, "oxygen_bond_angstrom": 1.862, "share_of_its_oxygens_on_Si": 0.59, "share_of_its_oxygens_on_Hf": 0.29}}, "Si_O_Si_bridges": 41, "oxygens_on_one_Si": 14, "O_O_bonds": 0}, "structure_from_the_learned_potentials": {"cell_angstrom": [10.5, 10.5, 29.0], "elements": "Si O O Si O O O O O O O O O O Si O O O O Si O Si O Si O O O Si O O Si O Si Si O O O O O Si O O Si Si Si Si Si O O O O O O Si Si O O O Si Si Si Si O O O O O O Si Si O O O O O Hf O O Hf Hf O O O Hf Hf O Hf O Hf O O Hf O O O O O O O O O O Hf Hf O Hf O Hf Hf Hf O O Hf O O O O O O O O Hf O O O O O O Hf O O Hf O Hf Hf O Hf O Hf Hf Hf O O O O O O Gd Ti Ti Gd Ti Gd O O Gd O Ti O O O O O O O O", "tags": "0110000011001011011111110101001001100110111010111110011011000011000001101222211212122212221112222212212111211111211122111211212112221111222121221111111111111111111111", "positions_angstrom": [[5.218, 5.362, 8.2], [0.209, 6.006, 15.63], [7.8, 4.736, 9.831], [4.324, 3.213, 6.311], [1.137, 1.319, 6.126], [6.629, 0.207, 6.329], [0.399, 10.289, 8.281], [4.559, 6.758, 7.641], [10.1, 3.42, 9.405], [2.436, 1.1, 12.78], [2.836, 3.386, 5.669], [2.194, 7.564, 6.857], [0.745, 8.737, 10.421], [7.838, 1.337, 8.446], [1.214, 3.264, 9.494], [6.199, 8.653, 13.105], [4.456, 1.588, 6.44], [8.85, 9.031, 9.485], [7.203, 7.272, 10.575], [8.894, 1.527, 12.609], [5.398, 5.503, 9.799], [4.287, 9.881, 9.609], [3.323, 0.382, 10.355], [5.415, 1.999, 11.957], [0.028, 6.51, 5.708], [0.712, 9.605, 12.956], [10.154, 7.907, 7.862], [0.266, 8.46, 11.946], [5.563, 3.87, 5.435], [4.366, 4.037, 7.733], [1.099, 0.577, 13.484], [4.326, 9.26, 6.488], [7.028, 4.199, 6.136], [9.318, 4.838, 9.318], [3.542, 8.884, 12.892], [3.38, 8.829, 8.853], [7.637, 2.713, 6.345], [4.977, 8.982, 10.74], [4.008, 2.62, 11.432], [1.472, 2.885, 6.405], [8.181, 0.434, 13.595], [7.127, 10.061, 10.687], [4.992, 9.323, 12.316], [0.607, 7.782, 6.538], [10.205, 4.703, 14.796], [0.201, 0.11, 6.659], [7.964, 8.668, 10.759], [6.662, 5.267, 12.214], [8.353, 3.024, 12.788], [5.857, 2.718, 13.323], [5.167, 0.472, 12.58], [1.792, 2.91, 7.997], [9.182, 0.542, 6.348], [6.773, 5.697, 10.66], [7.598, 1.027, 10.064], [9.522, 5.233, 7.758], [6.413, 1.983, 10.674], [1.764, 4.553, 10.374], [10.381, 8.952, 9.094], [7.81, 1.194, 6.844], [5.103, 0.162, 6.881], [3.623, 8.076, 7.427], [1.475, 2.053, 10.516], [8.928, 1.252, 10.988], [5.194, 0.178, 8.489], [0.514, 9.245, 5.824], [6.644, 5.122, 7.432], [0.252, 3.848, 5.932], [9.777, 5.136, 6.171], [2.789, 1.57, 11.28], [0.482, 4.548, 13.32], [8.309, 4.967, 5.449], [7.226, 7.414, 16.131], [5.498, 8.647, 21.741], [5.499, 5.928, 21.556], [2.001, 7.183, 23.138], [2.0, 5.929, 21.556], [4.097, 1.941, 16.131], [8.772, 6.001, 19.344], [5.496, 1.927, 23.13], [7.342, 10.296, 19.854], [3.746, 0.634, 23.494], [4.035, 9.986, 15.449], [7.247, 9.765, 22.026], [0.248, 4.52, 22.044], [1.995, 3.402, 21.748], [3.621, 8.524, 18.398], [7.244, 3.074, 23.564], [8.994, 1.927, 23.132], [8.997, 3.406, 21.751], [0.341, 2.172, 19.549], [7.312, 3.368, 17.239], [6.151, 2.122, 18.316], [7.247, 8.329, 23.56], [1.991, 0.679, 21.543], [9.002, 5.933, 21.562], [8.994, 0.68, 21.543], [2.0, 8.649, 21.74], [0.191, 5.068, 19.756], [0.245, 3.074, 23.565], [5.496, 0.676, 21.542], [1.976, 8.218, 15.543], [3.747, 4.517, 22.036], [1.952, 0.848, 19.377], [9.026, 10.096, 17.818], [5.467, 6.001, 19.423], [3.749, 8.331, 23.559], [2.12, 5.908, 19.428], [7.495, 8.786, 17.687], [0.208, 3.508, 17.925], [7.18, 4.817, 19.952], [3.796, 4.683, 19.837], [5.498, 7.181, 23.139], [5.688, 4.722, 17.719], [1.764, 7.472, 18.208], [3.733, 1.839, 19.45], [7.244, 0.633, 23.499], [3.751, 5.886, 23.511], [5.494, 9.542, 18.107], [1.978, 4.587, 17.899], [6.368, 4.453, 15.326], [3.748, 9.766, 22.023], [1.8, 1.988, 17.501], [7.049, 7.283, 19.133], [7.248, 5.886, 23.517], [3.676, 9.91, 19.942], [8.998, 8.652, 21.748], [8.868, 4.658, 17.839], [9.221, 0.75, 19.424], [5.498, 3.401, 21.745], [0.256, 5.886, 23.52], [1.994, 1.927, 23.131], [10.414, 1.596, 13.156], [5.45, 0.602, 19.412], [5.711, 6.171, 16.089], [9.351, 7.468, 18.071], [0.249, 9.767, 22.024], [0.243, 0.632, 23.5], [9.0, 7.184, 23.145], [0.321, 7.685, 16.584], [7.247, 4.52, 22.042], [0.312, 10.089, 19.901], [3.745, 3.075, 23.56], [0.252, 8.33, 23.558], [3.757, 7.216, 19.908], [7.206, 9.993, 15.909], [7.474, 2.19, 15.685], [3.835, 3.309, 17.927], [2.717, 0.737, 16.259], [7.214, 4.178, 13.609], [9.162, 0.774, 15.908], [0.748, 5.378, 11.711], [7.975, 8.637, 14.293], [1.259, 0.618, 15.095], [8.984, 2.136, 17.86], [5.811, 0.957, 14.922], [2.434, 10.112, 17.732], [3.462, 8.396, 14.653], [10.382, 3.43, 15.823], [8.668, 5.064, 14.379], [0.945, 7.065, 12.365], [9.751, 8.974, 15.523], [4.423, 6.877, 14.83], [9.949, 5.801, 10.493], [4.69, 6.979, 17.632], [9.071, 8.47, 12.024]]}, "structure_after_r2SCAN": {"cell_angstrom": [10.5, 10.5, 29.0], "elements": "Si O O Si O O O O O O O O O O Si O O O O Si O Si O Si O O O Si O O Si O Si Si O O O O O Si O O Si Si Si Si Si O O O O O O Si Si O O O Si Si Si Si O O O O O O Si Si O O O O O Hf O O Hf Hf O O O Hf Hf O Hf O Hf O O Hf O O O O O O O O O O Hf Hf O Hf O Hf Hf Hf O O Hf O O O O O O O O Hf O O O O O O Hf O O Hf O Hf Hf O Hf O Hf Hf Hf O O O O O O Gd Ti Ti Gd Ti Gd O O Gd O Ti O O O O O O O O", "tags": "0110000011001011011111110101001001100110111010111110011011000011000001101222211212122212221112222212212111211111211122111211212112221111222121221111111111111111111111", "positions_angstrom": [[5.218, 5.362, 8.2], [0.359, 6.28, 15.479], [7.857, 4.88, 9.868], [4.324, 3.213, 6.311], [1.137, 1.319, 6.126], [6.629, 0.207, 6.329], [0.399, 10.289, 8.281], [4.559, 6.758, 7.641], [10.141, 3.526, 9.471], [2.539, 1.295, 12.741], [2.836, 3.386, 5.669], [2.194, 7.564, 6.857], [0.784, 8.779, 10.388], [7.838, 1.337, 8.446], [1.256, 3.368, 9.475], [6.181, 8.921, 13.213], [4.456, 1.588, 6.44], [8.845, 9.036, 9.461], [7.181, 7.374, 10.655], [8.994, 1.707, 12.502], [5.429, 5.546, 9.795], [4.265, 9.915, 9.599], [3.315, 0.459, 10.32], [5.494, 2.194, 11.876], [0.028, 6.51, 5.708], [0.764, 9.815, 12.85], [10.154, 7.907, 7.862], [0.338, 8.59, 11.93], [5.563, 3.87, 5.435], [4.366, 4.037, 7.733], [1.196, 0.757, 13.415], [4.326, 9.26, 6.488], [7.028, 4.199, 6.136], [9.365, 4.941, 9.34], [3.562, 9.141, 12.861], [3.38, 8.829, 8.853], [7.637, 2.713, 6.345], [5.017, 9.094, 10.749], [4.091, 2.759, 11.287], [1.472, 2.885, 6.405], [8.232, 0.654, 13.486], [7.193, 10.154, 10.727], [5.032, 9.541, 12.299], [0.607, 7.782, 6.538], [10.368, 4.964, 14.654], [0.201, 0.11, 6.659], [7.993, 8.743, 10.768], [6.673, 5.368, 12.232], [8.463, 3.213, 12.598], [5.93, 2.925, 13.235], [5.219, 0.682, 12.498], [1.792, 2.91, 7.997], [9.182, 0.542, 6.348], [6.782, 5.788, 10.682], [7.667, 1.096, 10.057], [9.522, 5.233, 7.758], [6.524, 2.113, 10.631], [1.864, 4.701, 10.232], [10.381, 8.952, 9.094], [7.81, 1.194, 6.844], [5.103, 0.162, 6.881], [3.623, 8.076, 7.427], [1.526, 2.191, 10.529], [9.043, 1.322, 10.91], [5.194, 0.178, 8.489], [0.514, 9.245, 5.824], [6.644, 5.122, 7.432], [0.252, 3.848, 5.932], [9.777, 5.136, 6.171], [2.872, 1.699, 11.215], [0.662, 4.702, 13.203], [8.309, 4.967, 5.449], [7.376, 7.765, 16.044], [5.679, 9.139, 21.552], [5.68, 6.42, 21.367], [2.182, 7.674, 22.949], [2.182, 6.421, 21.367], [4.223, 2.267, 15.912], [8.945, 6.394, 19.184], [5.677, 2.419, 22.941], [7.519, 10.779, 19.678], [3.927, 1.126, 23.305], [4.187, 10.214, 15.465], [7.428, 10.256, 21.838], [0.43, 5.012, 21.855], [2.176, 3.894, 21.559], [3.813, 8.955, 18.242], [7.426, 3.566, 23.375], [9.176, 2.419, 22.943], [9.179, 3.897, 21.562], [0.507, 2.611, 19.361], [7.494, 3.751, 17.03], [6.279, 2.485, 17.998], [7.428, 8.82, 23.371], [2.172, 1.17, 21.354], [9.183, 6.425, 21.374], [9.176, 1.172, 21.354], [2.181, 9.141, 21.551], [0.366, 5.514, 19.6], [0.427, 3.565, 23.376], [5.677, 1.168, 21.353], [2.112, 8.474, 15.379], [3.929, 5.009, 21.848], [2.128, 1.29, 19.214], [9.253, 10.467, 17.705], [5.644, 6.446, 19.266], [3.931, 8.822, 23.37], [2.298, 6.334, 19.257], [7.716, 9.176, 17.578], [0.366, 3.912, 17.766], [7.353, 5.254, 19.793], [3.973, 5.142, 19.653], [5.68, 7.672, 22.95], [5.9, 5.144, 17.611], [1.953, 7.867, 18.028], [3.915, 2.277, 19.243], [7.426, 1.124, 23.31], [3.932, 6.377, 23.322], [5.688, 9.942, 17.984], [2.107, 4.998, 17.74], [6.541, 4.764, 15.29], [3.93, 10.257, 21.834], [1.96, 2.366, 17.329], [7.242, 7.703, 19.01], [7.43, 6.378, 23.328], [3.869, 10.371, 19.763], [9.18, 9.143, 21.56], [9.039, 5.041, 17.682], [9.401, 1.179, 19.253], [5.68, 3.893, 21.556], [0.437, 6.378, 23.331], [2.176, 2.419, 22.942], [10.484, 1.77, 13.145], [5.622, 1.035, 19.222], [5.879, 6.515, 15.987], [9.524, 7.836, 17.912], [0.431, 10.259, 21.836], [0.424, 1.124, 23.311], [9.182, 7.676, 22.956], [0.497, 7.965, 16.442], [7.429, 5.011, 21.853], [0.504, 10.549, 19.742], [3.927, 3.566, 23.371], [0.434, 8.822, 23.37], [3.934, 7.668, 19.735], [7.428, 10.344, 15.858], [7.696, 2.601, 15.416], [4.002, 3.73, 17.681], [2.856, 1.07, 16.13], [7.36, 4.296, 13.591], [9.4, 1.148, 15.765], [0.904, 5.554, 11.612], [8.131, 8.917, 14.217], [1.365, 0.825, 15.02], [9.117, 2.524, 17.694], [5.975, 1.2, 14.843], [2.562, 10.494, 17.628], [3.66, 8.617, 14.61], [10.536, 3.705, 15.694], [8.835, 5.283, 14.211], [1.033, 7.22, 12.382], [9.928, 9.257, 15.429], [4.516, 7.008, 14.724], [10.046, 5.965, 10.44], [4.876, 7.401, 17.476], [9.144, 8.57, 12.001]]}, "run_times": ["melt and quench of 2 cells with the learned potential PET-MAD, 64 runs (166 atoms): 3,699 to 5,642 s each on 4 vCPUs (AMD EPYC).", "r²SCAN relaxation in VASP, 128 runs (166 atoms): 1,316 to 18,866 s each on 16 vCPUs (AMD EPYC, Intel Xeon).", "HSE06 single point in VASP, 4 runs (166 atoms): 1,279 to 2,992 s each on 16 vCPUs (AMD EPYC, Intel Xeon)."]}